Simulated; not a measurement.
{"material": "amorphous Al₆₁Mg₁₇P₁₄Si₈ oxide", "nominal_atomic_percent": {"Al": 23.51, "Mg": 6.55, "O": 61.46, "P": 5.39, "Si": 3.08}, "how_its_cells_were_made": "The learned potential PET-MAD-S 1.6 cooled 6 melts of about 99 atoms (starting temperature 3200 to 3700 K) at 70 to 82 K/ps, with its pressure corrected to DFT's, to 45% of their starting temperature, and then to 300 K in a few ps. VASP, in r²SCAN+rVV10 without spin, then relaxed each glass's atoms and volume at 0 K. Springs kept the hot anions from pairing. So fast a quench leaves more disorder than a real glass has, and the composition may really crystallise or unmix.", "cell": "Number 1 of 6. One cell's values scatter about the glass's.", "atoms_in_the_cell": {"Al": 23, "Mg": 7, "O": 60, "P": 5, "Si": 3}, "structure": {"method": "A learned potential's quench, last relaxed in r²SCAN+rVV10 by our DFT code.", "cubic_cell_side_angstrom": 10.254, "positions_angstrom": {"Al": [[5.93, 0.17, 7.69], [7.38, 8.19, 1.96], [7.98, 8.95, 9.36], [5.02, 3.07, 6.74], [7.84, 4.76, 1.87], [4.63, 9.33, 5.52], [6.12, 3.73, 9.89], [0.54, 1.13, 4.86], [5.03, 8.21, 9.85], [1.75, 8.22, 4.22], [0.7, 3.58, 3.46], [2.03, 6.85, 10.03], [8.72, 5.54, 6.34], [0.22, 9.04, 6.28], [3.14, 0.2, 3.61], [6.57, 0.24, 3.62], [1.27, 6.26, 7.09], [5.66, 3.82, 3.83], [3.8, 2.32, 9.04], [8.13, 2.86, 4.67], [2.87, 9.32, 1.06], [10.17, 9.19, 0.23], [8.12, 0.17, 6.2]], "Mg": [[4.82, 6.16, 1.62], [7.25, 7.91, 5.38], [9.63, 5.98, 9.59], [0.45, 1.03, 8.13], [8.16, 2.89, 7.76], [1.47, 1.55, 1.55], [3.9, 5.65, 7.88]], "O": [[9.79, 2.44, 4.06], [8.26, 6.54, 2.33], [9.83, 0.71, 6.38], [2.06, 4.6, 7.08], [5.19, 7.68, 4.91], [8.63, 3.83, 6.09], [1.65, 3.6, 1.99], [2.41, 2.9, 10.12], [9.77, 2.75, 8.94], [5.89, 7.81, 1.13], [7.95, 7.12, 9.2], [9.9, 5.84, 7.6], [0.45, 7.54, 10.23], [7.46, 1.11, 7.55], [4.28, 5.67, 6.0], [5.35, 6.74, 8.77], [4.23, 9.51, 7.27], [8.73, 8.73, 6.41], [7.25, 8.86, 3.54], [7.57, 2.56, 10.07], [1.67, 4.3, 4.69], [3.62, 9.43, 9.6], [5.02, 2.33, 0.16], [3.57, 3.08, 5.78], [2.51, 9.0, 2.73], [3.4, 7.5, 0.66], [7.09, 4.63, 8.61], [8.5, 8.93, 0.86], [2.41, 6.78, 8.34], [4.75, 2.83, 2.76], [2.56, 1.19, 8.42], [3.0, 6.77, 4.06], [7.66, 1.13, 4.69], [4.6, 3.9, 8.41], [6.34, 0.84, 1.98], [1.45, 9.39, 7.64], [1.28, 2.33, 6.2], [6.14, 3.3, 5.44], [0.34, 7.32, 3.16], [1.35, 5.19, 0.06], [3.64, 0.7, 1.69], [4.99, 1.65, 7.78], [9.03, 4.38, 0.54], [5.1, 5.53, 3.63], [6.36, 9.6, 6.13], [2.93, 9.38, 5.09], [9.77, 2.02, 1.11], [9.44, 9.86, 9.03], [1.83, 1.46, 3.59], [1.32, 10.1, 0.63], [0.51, 9.59, 4.59], [1.06, 7.43, 5.83], [6.29, 9.34, 9.09], [7.18, 6.37, 6.76], [3.61, 4.83, 0.92], [9.81, 4.91, 3.04], [8.78, 6.42, 4.75], [4.88, 0.26, 4.16], [6.33, 4.87, 0.99], [7.39, 3.81, 3.29]], "P": [[4.31, 6.42, 4.69], [9.48, 6.37, 3.38], [2.13, 3.55, 5.94], [2.3, 4.16, 0.71], [9.07, 2.84, 0.07]], "Si": [[4.99, 1.66, 1.68], [2.9, 9.87, 8.14], [6.86, 6.24, 8.34]]}}, "density": {"method": "The volume that VASP's r²SCAN+rVV10 gave after the learned potential's quench.", "known_error": "It was 4% from the measured density (root mean square) in 45 oxide glasses and dense films.", "g_per_cm3": 3.06}, "thermal_conductivity": {"method": "Calculated by the harmonic theory of Allen and Feldman, in r²SCAN+rVV10 without spin, by our plane-wave PAW DFT code. That relaxed the cell's atoms again at its volume, to 0.003 eV/Å, and found its force constants by perturbation theory, at 500 eV and Γ. They were interpolated to 4×4×4 wavevectors, with the long-ranged forces of the Born charges. A mode's diffusivity sums its couplings to the others by the heat flux, and we gave that sum's delta function a Gaussian's standard deviation of 1.5 meV, which is four spacings of the lower half of the modes. The modes have Bose–Einstein statistics, and the structure is frozen at every temperature. Anharmonicity, the long free paths of sound waves, any electrons' heat and a film's interfaces are left out.", "known_error": "It usually reads low, and it failed its check on films. For about 55 bulk oxide glasses at room temperature, it gave a median 0.8 of the measured value, and 0.65 to 1.1 for eight in ten. About a quarter of those were measured as diffusivities, which we multiplied by our own heat capacities. For 19 oxide and nitride films the median was 0.8 too, but that range was 0.5 to 1.6, and it predicted the changes between one laboratory's films no better than assuming none. In–Zn and In–Ga–Zn oxides read 0.45 to 0.75, and no oxide of Hf or Zr could be checked. Other temperatures are nearly unchecked, and the cold values can be much lower still, as Si₃N₄'s was at 100 K.", "at_300_k_w_per_m_k": 1.28, "along_x_y_and_z_at_300_k_w_per_m_k": [1.39, 1.23, 1.22], "by_temperature_w_per_m_k": {"100 K": 0.528, "150 K": 0.813, "200 K": 1.02, "250 K": 1.17, "300 K": 1.28, "400 K": 1.42, "500 K": 1.5, "600 K": 1.55}}, "dielectric_response": {"method": "Perturbation theory in r²SCAN+rVV10 by our DFT code, on a shifted 2×2×2 mesh, with the ions' part from the harmonic modes at Γ. One soft mode can dominate that part in a cell.", "known_error": "These weren't themselves checked against measurements. In 356 oxide cells both constants were a median 2% above those of a method in VASP, whose static constant erred by about 25% against measured oxides. That one was 1.6 to 1.8 times too high for five of nine films with much La or Zr, and only 0.4 to 0.6 of the four highest measured constants, those of Nb₂O₅, SrTa₂O₆, LaLuO₃ and a bismuth borate.", "electronic_dielectric_constant": 2.7, "static_dielectric_constant": 7.94, "mean_born_charges_e": {"Al": 2.77, "Mg": 2.11, "O": -1.75, "P": 3.43, "Si": 3.14}}, "run_times": ["r²SCAN+rVV10 relaxation, perturbation theory with a field and Allen–Feldman sums in our DFT code (98 atoms): 390 s on 16 vCPUs (AMD EPYC)."]}